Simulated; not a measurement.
{"fragment": "AlH(CH3)", "formula": "AlCH4", "covered_by": "Ru*, 24 in the cell, or 22.3 a nm²", "face": "RuAl(100)", "about": "Part of a network of reactions for the thermal atomic layer deposition of RuAl on itself. The slab was cut from the crystal at rev-vdW-DF2's lattice (a = 2.993 Å), and is 8.8 Å thick, with its lowest 57% of atoms held and Al outermost. In rev-vdW-DF2 it had the lowest surface energy of 8 endings of 5 low-index faces that aren't polar, each in its smallest cell, at chemical potentials midway between those of the film's equilibria with its two neighbouring solids. In rev-vdW-DF2's tests of this slab with Cl, CO and an adatom, a finer k-mesh than the energies' moved an energy of adsorption by up to 0.02 eV (0.9%), a wider cell (where the site was the same) by 0.02 eV (0.9%), and more held layers by 0.02 eV (1.2%), where the percentages are of those energies' mean size.", "method": "Plane-wave PAW DFT in our DFT code. rev-vdW-DF2 made the structures and vibrations, from starts that learned potentials proposed, and r²SCAN+rVV10, optB88-vdW and RPBE are single points on those structures. optB88-vdW is close kin to rev-vdW-DF2, so their agreement shows little. RPBE has no dispersion, so it binds large fragments too weakly, to the slab and to each other. A star marks what is adsorbed. Energies are electronic, with no zero-point energy unless they say so. PET-MAD ran with D3 dispersion. The slab is Al48Ru36, with its lowest 48 atoms held, in a cell of 1.07 nm² by 30 Å, with a dipole correction. Its k-mesh is 2×2 shifted for structures and 3×3 for energies, which are extrapolated from a Gaussian smearing of 0.2 eV. Each energy had a search for lower electronic states. rev-vdW-DF2's also tested for a magnet, and the other methods have spin only where it found one. In a bond or a structure the slab's atoms are marked (s) and the layer's (l), and z is from the slab's highest atom under the layer alone. Atoms count as bonded within 1.22 times the sum of their covalent radii plus 0.1 Å, and hollows of different stacking aren't told apart. Wavenumbers are with the slab held still, so by the reduced mass the stretch of a bond to one of its atoms is too low, by up to about half where that atom is much the lighter. The layer is held still too, so the stretch of a heavy atom's bond to one of its light atoms can be several times too low. The layer serves as the surface. Its atoms stay near their places in the lowest arrangement found in which all touch the slab, and none of the slab's moves by over about 1.8 Å. Each energy is taken against that layer alone. Whatever the equation names is added to the whole layer. Whether such a layer would form, or last at a process's temperature, isn't tested here.", "the_layer_alone_in_rev-vdW-DF2": {"copies_by_their_bonds": {"Ru to 4 Al and 1 Ru": 12, "Ru to 1 Al": 12}, "contacts_of_bonding_length_between_copies": {"Ru–Ru": 96}}, "known_errors": ["Against 9 binding energies of H, O and small molecules on Ru, Rh and Ir, derived from measurements, the mean absolute error was 0.33 eV (29% of the mean size) in rev-vdW-DF2, 0.49 (43%) in r²SCAN+rVV10, 0.33 (29%) in optB88-vdW and 0.29 (25%) in RPBE. In rev-vdW-DF2, all of them were too strong. RPBE's error is mostly that of NH₃ and two alkanes, which it binds too weakly or not at all. In rev-vdW-DF2, 7 differences between them of over 0.2 eV (0.61 on average) were 25% off, and 100% had the right sign. So rev-vdW-DF2 missed our pass mark (0.2 eV and 25%, with differences under 50% off and 85% right in sign). Trends between faces are barely tested. No measured case had a halogen, a precursor or a large ligand, or was on Mo or a compound.", "In all 26 whole reactions that were checked against tabulated enthalpies (of metal halides, carbonyls and RuO₄), all four methods put the way from the gaseous precursor to the film too far uphill, by a mean 1.6 to 1.9 eV a molecule (47% to 57% of the mean size). Their spread doesn't show this error, and how it's shared among the steps is unknown.", "That check is of clean faces. Among spectators only two values were checked, water's binding among O on Ru and CO's barrier to burning among O on Rh (with 0.44 of a layer, against the measured 0.5), and the mean absolute error was 0.18 eV (20% of the mean size) in rev-vdW-DF2, 0.33 (37%) in r²SCAN+rVV10, 0.18 (21%) in optB88-vdW and 0.27 (30%) in RPBE. These are too few for a pass.", "A lower arrangement may exist. A fragment that is no step's reactant has seldom had such a start.", "Of 161 random states and tops on covered faces, a search twice as long from another seed found one lower by over 0.1 eV for 29 (18%), by 1.12 eV at most, and only a higher one for 25. It found one for 1 of the 2 that had none.", "In 14 random cases with no spin in the narrower cells, VASP's r²SCAN+rVV10 gave the saddles' heights over their two ends within 0.008 eV of this program's on average (1.0% of their mean size), and 0.04 eV at worst."], "search": "The learned potential PET-MAD relaxed 40 starts, and then 16 changes to the lowest. Another learned potential relaxed the lowest again, with more starts. DFT relaxed 3 of the proposed structures.", "reaction": "Al(solid) + CH4(g) → AlH(CH3)*", "its_energy_eV": {"covered": {"rev-vdW-DF2": -2.66, "r²SCAN+rVV10": -2.74, "optB88-vdW": -2.63, "RPBE": -1.77, "range": "0.97 eV, 40% of their mean size (0.11 eV without RPBE)", "signs": "agree"}, "clean": {"rev-vdW-DF2": 0.2, "r²SCAN+rVV10": 0.22, "optB88-vdW": 0.05, "RPBE": 0.54}}, "rise_from_the_clean_face_eV": {"rev-vdW-DF2": -2.85, "r²SCAN+rVV10": -2.96, "optB88-vdW": -2.68, "RPBE": -2.31, "range": "0.65 eV, 24% of their mean size (0.28 eV without RPBE)", "signs": "agree"}, "in_rev-vdW-DF2": {"bonded": "Al to 5 Ru; C to 1 Ru; H to 1 Ru", "bonded_on_the_clean_face": "Al to 4 Al and 1 Ru; H to 1 Al", "bonds_to_the_slab_Å": {"Al1–Ru(l)": [2.51, 2.51, 2.53, 2.55, 2.97], "C2–Ru(l)": [2.18], "H6–Ru(l)": [1.65]}, "own_bonds_Å": {"Al1–C2": 2.28, "C2–H3": 1.1, "C2–H4": 1.13, "C2–H5": 1.1}, "bader_charge_e": 0.83, "bader_charges_e": {"Al1": 1.56, "C2": -0.42, "H3": 0.04, "H4": -0.1, "H5": 0.04, "H6": -0.29}, "work_function_eV": {"the_layer_alone": 5.1, "with_it": 4.65}, "moment_of_the_cell_μB": {"the_layer_alone": 11.41, "with_it": 0.09}, "wavenumbers_cm-1": "129 181 219 236 258 284 402 430 496 633 665 1220 1327 1401 1796 2636 2952 3030", "sum_of_the_atoms_moments_without_their_signs_μB": {"about": "Some moments are opposed, so a change in the cell's moment may be one of their order.", "the_layer_alone": 11.9, "with_it": 7.9}, "structure_Å": "Al1 0.00 0.00 4.54; C2 -2.08 -0.40 5.39; H3 -2.82 0.38 5.64; H4 -1.25 -0.21 6.13; H5 -2.44 -1.40 5.66; H6 -0.45 2.06 4.80; Ru(l) -0.43 2.07 3.15; Ru(l) -2.08 -0.41 3.21; Ru(l) 0.41 -2.06 3.10; Ru(l) -0.01 -0.02 1.57; Ru(l) 2.03 0.40 3.12"}, "doubts": ["Some of these results are doubtful; see the notes after them."], "notes_on_the_results": {"doubts": ["AlH(CH3)* had the program's warning on its electronic state: changed order.", "AlH(CH3)* is 0.13 eV higher in rev-vdW-DF2 in the lowest pose found with no bond past the usual limit.", "The layer itself may not last. In rev-vdW-DF2 a structure of it in which a copy rose out of contact with the slab lay 0.42 eV lower, and was set aside.", "The layer alone has a moment in r²SCAN+rVV10 that differs from rev-vdW-DF2's by over 2 μB, so that energy may include the slab's own magnetism."]}, "run_times": ["a search for a fragment's layers with the learned potential PET-MAD (109 atoms): 1,472 s on 16 vCPUs (AMD EPYC).", "anneals by molecular dynamics, and relaxations with a learned potential, and not DFT (108 atoms): 94 s on one shared H100.", "relaxations with a learned potential, and not DFT, 2 runs (108 to 114 atoms): 1 to 15 s each on one shared H100.", "rev-vdW-DF2 relaxation of a slab in our DFT code, 6 runs (108 to 114 atoms): 149 to 742 s each on 16 vCPUs (AMD EPYC, Intel Xeon).", "rev-vdW-DF2 single point on a slab in our DFT code, with a search for lower electronic states, 4 runs (108 to 114 atoms): 185 to 857 s each on 32 vCPUs (AMD EPYC).", "a search for a fragment's poses with the learned potential PET-MAD (114 atoms): 280 s on 16 vCPUs (Intel Xeon).", "r²SCAN+rVV10 single point on a slab in our DFT code, with a search for lower electronic states, 2 runs (108 to 114 atoms): 306 to 347 s each on 32 vCPUs (AMD EPYC, Intel Xeon).", "optB88-vdW single point on a slab in our DFT code, with a search for lower electronic states, 2 runs (108 to 114 atoms): 135 to 172 s each on 32 vCPUs (AMD EPYC).", "RPBE single point on a slab in our DFT code, with a search for lower electronic states, 2 runs (108 to 114 atoms): 267 to 369 s each on 32 vCPUs (AMD EPYC).", "rev-vdW-DF2 single point on a slab in our DFT code, with a search for lower electronic states (108 atoms): 555 s on 16 vCPUs (Intel Xeon).", "rev-vdW-DF2 force constants of an adsorbate by finite differences in our DFT code (114 atoms): 1,548 s on 16 vCPUs (AMD EPYC)."]}